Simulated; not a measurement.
{"formula": "CsTlHg2F8", "space_group": "P2/m", "property": "band gap", "method": {"name": "HSE06, without phonons or spin–orbit coupling, but for the values that name the coupling", "program": "dft", "known_error": "In our tests on 150 semiconductors to which it gave 1 to 4 eV, HSE06 missed the measured gap by 0.3 eV on average, and was up to about 1 eV too narrow in ionic ones."}, "notes": ["HSE06's band edges were sought on its k-mesh, at points where the ground state's bands lie at or near their edges, and where its own levels pointed to a narrower gap. So a place that symmetry doesn't fix is usually taken from those bands, and is only rough.", "The change that spin–orbit coupling makes to the gap is from HSE06 made self-consistent with it.", "In our tests on 16 gaps under 4 eV, HSE06 with the coupling was 0.2 eV narrower than measured on average, and it can be 1 eV narrower in an ionic crystal.", "Coordinates of k are in the reciprocal axes of the conventional cell."], "values": {"band_gap_eV": 3.57, "gap_type": "indirect", "valence_top_at": "zone-boundary point k = (0, 0.5, 0.5)", "conduction_bottom_at": "Γ", "least_direct_gap_eV": 4.24, "least_direct_gap_at": "near k = (0.09, 0, −0.06)", "band_gap_with_spin_orbit_eV": 3.5, "least_direct_gap_with_spin_orbit_eV": 4.14}, "structure": {"cell": {"a": 5.564, "b": 4.313, "c": 9.156, "beta": 93.65}, "sites": [["Cs", "1a", 0, 0, 0], ["Tl", "1c", 0, 0, 0.5], ["Hg", "2n", 0.4838, 0.5, 0.7029], ["F", "2m", 0.2309, 0, 0.7033], ["F", "2m", 0.2668, 0, 0.3455], ["F", "2n", 0.2325, 0.5, 0.5211], ["F", "2n", 0.3078, 0.5, 0.1086]], "relaxed_in": "r²SCAN", "starting_structure": "a calculated one from the Alexandria database"}, "ground_state": {"method": "r²SCAN", "program": "dft", "energy_above_hull_meV_per_atom": 62, "band_gap_eV": 2.38, "band_gap_with_spin_orbit_eV": 2.3, "magnetic_order": "none"}, "notes_on_the_results": {"notes": ["The remaining notes are on the crystal's structure and ground state.", "The crystal's relaxation began in space group P-1 with 12 atoms in the primitive cell, and ended within 0.03 Å of the higher symmetry of space group P2/m."]}, "run_times": {"this_property": ["HSE06 single point with band energies, 2 runs (12 atoms): 19 s (18 k-points, bands at 1 k-point) and 32 s (50 k-points, bands at 7 k-points) on 16 vCPUs (Intel Xeon).", "HSE06+SOC single point with band energies (12 atoms, 18 k-points, bands at 1 k-point): 76 s on 16 vCPUs (Intel Xeon).", "Together these used 34 vCPU-minutes."]}}